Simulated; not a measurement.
{"formula": "Na3LiZr2S6", "space_group": "C2/m", "property": "effective masses", "method": {"name": "r²SCAN without spin–orbit coupling or phonons, as the bare bands' conductivity masses, averaged over each edge's carriers at 300 K", "program": "The DFT code and BoltzTraP2 26.3.1", "known_error": "In our tests against HSE06 with spin–orbit coupling, r²SCAN's mean masses were 8% off for the electrons of 12 semiconductors and 13% off for the holes of nine, which were mostly too light."}, "notes": ["A carrier's mass is the harmonic mean over directions.", "The distance to the next band is the least at one k-point, among the states within 0.1 eV of the edge.", "Coordinates of k are in the reciprocal axes of the conventional cell.", "The remaining notes are on the crystal's structure and ground state.", "The gap in r²SCAN is typically 20 to 30% too narrow, by our tests."], "values": {"electron_mass_mₑ": 0.77, "electron_masses_by_direction_mₑ": {"along b": 0.58, "at 13° from [101]": 0.66, "at 10° from [10−1]": 1.5}, "electron_density_of_states_mass_mₑ": 0.89, "effective_density_of_conduction_states_at_300_K_per_cm3": 2.1e+19, "conduction_bottom_at": "zone-boundary point k = (0, 1, 0)", "distance_to_the_next_conduction_band_eV": 0.28, "hole_mass_mₑ": 0.91, "hole_masses_by_direction_mₑ": {"along b": 0.64, "along a": 0.64, "normal to the ab plane": 5.6}, "hole_density_of_states_mass_mₑ": 1.8, "effective_density_of_valence_states_at_300_K_per_cm3": 5.9e+19, "valence_top_at": "Γ", "distance_to_the_next_valence_band_eV": 0.0}, "structure": {"cell": {"a": 6.552, "b": 11.348, "c": 6.906, "beta": 108.48}, "sites": [["Na", "2a", 0, 0, 0], ["Na", "4g", 0, 0.3388, 0], ["Li", "2d", 0, 0.5, 0.5], ["Zr", "4h", 0, 0.1676, 0.5], ["S", "4i", 0.2254, 0, 0.7195], ["S", "8j", 0.2478, 0.3259, 0.72]], "relaxed_in": "r²SCAN", "starting_structure": "a calculated one from the Alexandria database"}, "ground_state": {"method": "r²SCAN", "program": "dft", "energy_above_hull_meV_per_atom": 0, "magnetic_order": "none"}, "run_times": {"this_property": ["r²SCAN single point with band energies, 5 runs (12 atoms, 36 k-points): from 6 s (bands at 258 k-points) to 21 s (bands at 320 k-points) on 16 vCPUs, summing to 69 s.", "r²SCAN single point with band energies, 2 runs (12 atoms, 36 k-points): 7 s (bands at 5 k-points) and 8 s (bands at 1 k-point) on 4 vCPUs (Intel Xeon).", "BoltzTraP2, band interpolation and Boltzmann transport (12 atoms, 6 bands, 596 irreducible k-points): 23 s on 4 vCPUs (AMD EPYC).", "Together these used 21 vCPU-minutes."]}}